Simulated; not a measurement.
{"formula": "Pu2Cl3F2", "space_group": "C2/m", "property": "refractive index and optical absorption", "method": {"name": "r²SCAN by independent particles, moved to HSE06's gap, without excitons, local fields, phonons or spin–orbit coupling", "program": "dft", "known_error": "We have no test on magnets, and in our tests on 54 other crystals with direct gaps over 1.2 eV, it missed the refractive index measured below the gap by 3% on average."}, "notes": ["Spin–orbit coupling, which is left out, splits a partly filled f shell, and may change the gap and this spectrum markedly.", "The onsets share the error of HSE06's gap. We have no test on such magnets, and in our tests on four magnetic dioxides of actinides HSE06 missed the measured gap by 0.3 eV on average.", "Coordinates of k are in the reciprocal axes of the conventional cell.", "The remaining notes are on the crystal's structure and ground state.", "A partly filled 5f shell has several states in r²SCAN, and a calculation can end in one that is up to 0.1 eV per atom above the lowest, with another gap and another ranking of the magnetic orders.", "r²SCAN puts the filled 5f levels of plutonium too high and the empty ones too low, so the real gap may be much wider than r²SCAN's, as it was by 1.5 to 2 eV in our tests of three dioxides.", "r²SCAN can choose the wrong magnetic order, or give one to a crystal that really has none."], "caution": "Some of these results are doubtful; see the notes after them.", "structure": {"cell": {"a": 12.534, "b": 3.991, "c": 6.655, "beta": 99.88}, "sites": [["Pu", "4i", 0.3263, 0, 0.7921], ["Cl", "2a", 0, 0, 0], ["Cl", "4i", 0.1332, 0, 0.5006], ["F", "4i", 0.2622, 0, 0.1243]], "relaxed_in": "r²SCAN", "starting_structure": "a calculated one from the Alexandria database"}, "values": {"refractive_index_at_long_wavelengths": 3.43, "electronic_permittivity": 11.8, "refractive_index_at_589_nm": 1.91, "refractive_index_at_589_nm_by_polarisation": {"at 36° from c": 1.66, "at 31° from a": 1.98, "at 40° from b": 2.07}, "birefringence_at_long_wavelengths": 3.221, "birefringence_at_589_nm": 0.407, "abbe_number": null, "onset_of_direct_absorption_at_1_per_μm_eV": 0.38, "onset_above_band_gap_eV": 0.01, "onset_of_direct_absorption_at_10_per_μm_eV": 0.41, "direct_absorption_at_589_nm_per_μm": 2.9, "efficiency_of_an_ideal_solar_cell_0.5_μm_thick_by_direct_absorption_percent": 6.9}, "ground_state": {"method": "r²SCAN", "program": "dft", "energy_above_hull_meV_per_atom": 40, "magnetic_order": "ferromagnetic", "kind_of_order_is_decided_in_this_method": false}, "notes_on_the_results": {"notes": ["Every transition is moved up by 0.23 eV, which makes the least direct gap 0.38 eV, as in HSE06. That is also its band gap.", "The transition across r²SCAN's least direct gap, at the zone-boundary point k = (0, 0, 0.5), is weak: its Kane energy 2|p|²/m is 0.03 eV, as a mean over polarisations. No transition at that point up to 3.0 eV higher has a mean Kane energy of 1 eV. But absorption is strong just above that gap, so the transition across the least direct gap doesn't describe the edge.", "Some polarisation reaches 1 per μm at 0.38 eV, and at 1.14 eV all of them do, a spread of 0.76 eV. The first polarisation lies at 36° from c and the last at 30° from a, 84° apart. In between, the strongest absorption falls back to 1.9 per μm, at 0.97 eV.", "Up to 7 eV, the mean ε₂, smoothed by 0.1 eV, has peaks of 20 at 0.5 eV, 0.74 at 1.2 eV and 1.2 at 3.1 eV.", "Light of 589 nm lies above the direct gap, so the index there is the real part of a complex one, which we haven't tested and which can change fast with the wavelength. The mean index rises by 0.1533 from 656 to 486 nm, for an Abbe number of 6.0, which doesn't count, since the crystal absorbs at or near those wavelengths.", "Sunlight (AM1.5G) offers 67.2 mA/cm² above the band gap of 0.38 eV, of which a film 500 nm thick on a mirror, with no reflection at its front, absorbs 55.8. With only the radiative loss of a perfect absorber with that gap, a film's efficiency would be 6.9%. That is as uncertain as the absorption near the edge.", "The shift exceeds the gap that it corrects, so the strength of the absorption near the edge is uncertain. Where that absorption is strong, the index is uncertain too, even at long wavelengths. In a magnet one shift for all transitions is crude, and those within an ion's own shell, which colour many such crystals, are missing. Its magnetic order, with its orbitals, has less symmetry than the given structure, and so adds to any difference between polarisations. Domains, or warmth, would average that part out. With Pu, spin–orbit coupling could lower the edge by anything from almost nothing to about 1.2 eV, and no value from this spectrum is corrected for that. If p, d or f levels of Pu form a band edge, spin–orbit coupling mixes them, which can brighten a weak or forbidden transition, though not one that parity forbids, and can shrink the spread between polarisations. r²SCAN misplaces the f levels of Pu, so the transitions from or to them are unreliable.", "The remaining notes are on the crystal's structure and ground state.", "The ground state's moments on plutonium are the spins alone, without the orbital moments that spin–orbit coupling brings. The real moments on plutonium, and their order, may be quite different, or they may vanish.", "The magnetic order is undecided, since an order that lay near or below parallel spins in rougher runs has no final run on this structure.", "A distortion to a lower symmetry strains the crystal by up to 1.1% and shifts atoms by up to 0.08 Å, which is averaged out in the structure that is given."]}, "run_times": {"this_property": ["HSE06 single point with band energies, 3 runs (7 atoms, 48 k-points, spin-polarised): from 2.3 min (bands at 3 k-points) to 2.9 min (bands at 7 k-points) on 16 vCPUs (AMD EPYC), summing to 7.7 min.", "PBEsol+U single point, 2 runs (7 atoms, 16 k-points, spin-polarised): 14 to 33 s each on 4 vCPUs (Intel Xeon).", "PBEsol+U search for the lowest filling of the orbitals (7 atoms, 16 k-points, spin-polarised, light settings): 48 s on 4 vCPUs (Intel Xeon).", "r²SCAN single point with independent-particle optics, 2 runs (7 atoms, 264 k-points, spin-polarised): 37 s (1 k-point for the optics, 34 empty bands) and 7.2 min (55 empty bands, k·p interpolation between the k-points) on 16 vCPUs.", "Together these used 4.2 vCPU-hours."]}}